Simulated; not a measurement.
{"formula": "Tl2CuAsO4", "space_group": "P2_1/c", "property": "orbital make-up of the electronic states", "method": {"name": "r²SCAN, with Löwdin's projections of the states", "program": "our DFT code", "known_error": "In our tests on 61 crystals, our DFT code and VASP agreed within 0.05 eV on a centre and 1 point on a share nine times in ten, but another choice of orbitals often changes a share by 10 to 60% of itself, and typically moves a centre by 0.1 eV, or by 0.3 for an early metal's d and 0.7 for a metal's p."}, "notes": ["Our DFT code projects the states on free atoms' orbitals, made orthogonal by Löwdin's method, and our own script averages over energy, so counts and shares are approximate.", "A shell's centre is the mean energy of the middle 80% of its filled states, over all its element's atoms, and its marks are the means around their 10% and 90% points. Its count includes its share of the bonds, so a formally empty shell has one too.", "What a shell has below the lowest energy that is counted, as in the 2s bands of N, O and F, is left out, so its count can be short.", "Energies are from the valence-band top, and states are counted down to −12 eV, or −17 for Tl 6s and As 4s. A shell may have gaps between its marks, so its centre is a mean and needn't be a level. Weight in a distant band can pull a mark far out, and the centre too.", "The shares of the highest filled and the lowest empty state are means over any states that are degenerate with them. Those within 0.3 eV can differ, since a flatter band nearby can outweigh that state.", "The rest of the states lies in shells that aren't named, such as most elements' outer s, or in no orbital, as between the atoms. Most metals' empty p shells aren't projected on, so their neighbours' counts and shares take in part of that weight.", "These states are calculated without spin–orbit coupling, which would split Tl 6p.", "The remaining notes are on the crystal's structure and ground state.", "r²SCAN binds monovalent Cu in oxides too weakly against divalent Cu and the metal, by about 0.1 eV for each Cu atom in our test against measurement. So it makes Cu₂O unstable against CuO and Cu, though the real one is stable.", "r²SCAN puts Cu's and Ag's filled d levels too high, so such a compound's gap is typically 0.8 to 1.5 eV too narrow, and can close."], "structure": {"cell": {"a": 8.648, "b": 5.358, "c": 12.097, "beta": 98.56}, "sites": [["Tl", "4e", 0.0084, 0.2585, 0.3858], ["Tl", "4e", 0.3088, 0.2275, 0.1438], ["Cu", "4e", 0.4895, 0.1953, 0.9194], ["As", "4e", 0.2862, 0.7585, 0.3708], ["O", "4e", 0.101, 0.6606, 0.8191], ["O", "4e", 0.3006, 0.0589, 0.8504], ["O", "4e", 0.3188, 0.6822, 0.0112], ["O", "4e", 0.4188, 0.5876, 0.8071]], "relaxed_in": "r²SCAN", "starting_structure": "a calculated one from the Materials Project"}, "values": {"filled_shells": {"Tl 6s": {"electrons_per_atom": 1.8, "centre_eV": -4.44, "lower_mark_eV": -6.9, "upper_mark_eV": -1.7}, "Tl 6p": {"electrons_per_atom": 0.7, "centre_eV": -4.08, "lower_mark_eV": -7.0, "upper_mark_eV": -1.4}, "Cu 3d": {"electrons_per_atom": 9.6, "centre_eV": -1.31, "lower_mark_eV": -3.3, "upper_mark_eV": -0.6}, "As 4s": {"electrons_per_atom": 0.6, "centre_eV": -10.0, "lower_mark_eV": -10.9, "upper_mark_eV": -8.7}, "As 4p": {"electrons_per_atom": 1.2, "centre_eV": -6.48, "lower_mark_eV": -7.2, "upper_mark_eV": -4.1}, "O 2p": {"electrons_per_atom": 5.0, "centre_eV": -4.36, "lower_mark_eV": -7.5, "upper_mark_eV": -2.1}}, "shares_within_0.3_eV_of_the_valence_band_top_percent": {"Cu 3d": 70, "O 2p": 17, "Tl 6p": 2, "the rest": 10}, "shares_within_0.3_eV_of_the_conduction_band_bottom_percent": {"Tl 6p": 62, "O 2p": 9, "Cu 3d": 8, "Tl 6s": 3, "As 4s": 2, "As 4p": 1, "the rest": 16}, "shares_of_the_highest_filled_state_percent": {"Cu 3d": 71, "O 2p": 19, "Tl 6p": 1, "the rest": 9}, "shares_of_the_lowest_empty_state_percent": {"Tl 6p": 63, "Cu 3d": 8, "O 2p": 7, "Tl 6s": 3, "As 4s": 1, "As 4p": 1, "the rest": 17}}, "ground_state": {"method": "r²SCAN", "program": "our DFT code", "energy_above_hull_meV_per_atom": 19, "magnetic_order": "none"}, "run_times": {"this_property": ["Our DFT code, r²SCAN single point with density of states (32 atoms, 45 k-points, 385-point k-mesh for the density of states): 90 s on 16 vCPUs (AMD EPYC)."]}}